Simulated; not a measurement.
{"formula": "LaMg2Zn2Sn2", "space_group": "R-3m", "property": "plasma frequency and Fermi velocity", "method": {"name": "r²SCAN", "program": "The DFT code and BoltzTraP2 26.3.1", "known_error": "In our tests on 28 metals, its plasma frequencies missed the measured ones by 13% in the median and were mostly too high, most of all in the magnets Fe and FeSn, at 1.7 and 2.6 times the measured."}, "notes": ["BoltzTraP2 interpolated the bands from 396 irreducible k-points. The sums over the Fermi surface are at 300 K, without spin–orbit coupling. The plasma frequency is Drude's, unscreened. All electrons are taken to have one mean free path λ, which isn't calculated. Correlations that make electrons heavier are left out."], "structure": {"cell": {"a": 4.704, "c": 25.069}, "sites": [["La", "3a", 0, 0, 0], ["Mg", "6c", 0, 0, 0.1381], ["Zn", "6c", 0, 0, 0.447], ["Sn", "6c", 0, 0, 0.2553]], "relaxed_in": "r²SCAN", "starting_structure": "a calculated one from the Alexandria database"}, "values": {"plasma_frequency_eV": 4.35, "rms_fermi_velocity_1e5_m_per_s": 7.97, "resistivity_times_mean_free_path_1e-16_ohm_m2": 22.6, "lowest_plasma_frequency_eV": 2.63, "highest_plasma_frequency_eV": 4.99, "resistivity_times_mean_free_path_along_best_axis_1e-16_ohm_m2": 17.8, "resistivity_times_mean_free_path_along_worst_axis_1e-16_ohm_m2": 47.9}, "ground_state": {"method": "r²SCAN", "program": "dft", "energy_above_hull_meV_per_atom": 119, "magnetic_order": "none"}, "notes_on_the_results": {"notes": ["The plasma frequency is 4.99 eV in the ab plane and 2.63 along c, with a root mean square of 4.35. On their own k-mesh, these sums have 0.26 states per eV and atom at the Fermi level.", "The resistivity times λ is 17.8 × 10⁻¹⁶ Ω m² in the ab plane and 47.9 along c, with a harmonic mean of 22.6."]}, "run_times": {"this_property": ["r²SCAN single point with band energies, 2 runs (7 atoms, 338 k-points): 16 s (bands at 58 k-points) and 30 s (bands at 144 k-points) on 4 vCPUs (Intel Xeon).", "r²SCAN single point with band energies, 3 runs (7 atoms, 338 k-points): from 8 s to 14 s (both of those: bands at 320 k-points) on 16 vCPUs, summing to 30 s.", "BoltzTraP2, band interpolation and Boltzmann transport, 3 runs (7 atoms, 5 bands): from 7 s (58 irreducible k-points) to 7 s (396 irreducible k-points) on 4 vCPUs (AMD EPYC), summing to 21 s.", "Together these used 12 vCPU-minutes."]}}